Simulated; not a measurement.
{"formula": "Sb2O2(SO4)", "space_group": "P2_12_12", "property": "electronic permittivity and Born charges", "method": {"name": "HSE06 perturbation theory, with the ions held, on the structure from r²SCAN+rVV10", "program": "dft", "known_error": "In our tests of HSE06 on 19 crystals without moments, the electronic permittivity was typically 2% from the measured one, and at worst 35% too low."}, "notes": ["The indices and the reflectance, at normal incidence, hold well below the gap and above the vibrations, and the polarisability is by Clausius and Mossotti's relation. A single permittivity is a mean over directions, and the single index and the reflectance follow from the mean electronic permittivity. The principal indices are listed lowest first, and the birefringence is their spread.", "Tensors have x along a and y in the plane of a and b, and a Born tensor is that of the atom at its site's listed position, with a row for each direction of the field. An element's sites are numbered in the structure's order.", "The structure's stability wasn't tested in HSE06.", "The values leave out spin–orbit coupling.", "The remaining notes are on the crystal's structure and ground state.", "The gap in r²SCAN+rVV10 is typically 20 to 30% too narrow, by our tests.", "With spin–orbit coupling a gap in r²SCAN+rVV10 is usually too narrow, so it needn't be nearer the real one than the gap without."], "structure": {"cell": {"a": 4.993, "b": 10.84, "c": 4.956}, "sites": [["Sb", "4c", 0.1338, 0.3143, 0.2059], ["S", "2a", 0, 0, 0.191], ["O", "4c", 0.0073, 0.7497, 0.8648], ["O", "4c", 0.0433, 0.1089, 0.3636], ["O", "4c", 0.239, 0.9824, 0.0154]], "relaxed_in": "r²SCAN+rVV10", "starting_structure": "a guess, made by putting other elements into another crystal's structure, and relaxing or resizing it with learned potentials"}, "values": {"electronic_permittivity": 3.48, "refractive_index": 1.87, "principal_refractive_indices": [1.782, 1.898, 1.915], "birefringence": 0.133, "reflectance_below_the_gap": 0.091, "electronic_polarisability_Å3_per_formula_unit": 14.5, "electronic_permittivity_tensor": [[3.6, 0, 0], [0, 3.67, 0], [0, 0, 3.18]], "born_charges_e": [{"site": "Sb", "mean": 3.71, "tensor": [[3.94, 0.61, 0.35], [0.42, 4.13, -0.51], [-0.1, -0.39, 3.05]]}, {"site": "S", "mean": 4.08, "tensor": [[4.16, 0.1, 0], [-1.28, 4.65, 0], [0, 0, 3.42]]}, {"site": "O1", "mean": -1.95, "tensor": [[-2.77, -0.92, 1.33], [-0.46, -1.29, 0.44], [0.47, 0.37, -1.81]]}, {"site": "O2", "mean": -1.94, "tensor": [[-1.16, -0.45, 0], [-0.1, -3.2, -0.81], [0.11, -0.37, -1.45]]}, {"site": "O3", "mean": -1.86, "tensor": [[-2.09, 0.44, 1.06], [1.03, -1.97, -0.97], [0.85, -0.47, -1.51]]}]}, "ground_state": {"method": "r²SCAN+rVV10", "program": "dft", "energy_above_hull_meV_per_atom": 0, "magnetic_order": "none"}, "notes_on_the_results": {"notes": ["Light that passes straight through the layers has indices of 1.898 and 1.915, which differ by 0.018."]}, "run_times": {"this_property": ["HSE06 single point (18 atoms, 8 k-points): 8 s on 16 vCPUs (AMD EPYC).", "HSE06 DFPT permittivity and Born charges with their ground state (18 atoms, 8 k-points, further k-points of its own for the field's response): 62 s on 16 vCPUs (AMD EPYC).", "Together these used 19 vCPU-minutes."]}}